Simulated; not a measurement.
{"formula": "VO", "space_group": "Pmmn", "property": "sound speeds, the Debye temperature, and rough estimates of the thermal conductivity", "method": {"name": "Christoffel's equation for sound, starting from the crystal as relaxed in r²SCAN+D4", "program": "dft", "run_in": "r²SCAN+D4", "by_quantity": ["Debye temperature, longitudinal speed of sound, transverse speed of sound: r²SCAN+D4, from the elastic constants"], "in_general": "The elastic constants, from strained cells in the ground state's own method, give the speeds and the Debye temperature. Cahill's model gives the conductivity of a glass, and Slack's formula a rough one for the crystal, with no scattering calculated and the anharmonicity guessed from Poisson's ratio. In our test on 51 measured crystals, with r²SCAN's elastic constants, Slack's was typically off by a factor of 2.6, either way. The ground state's own program gives the stresses. Our own scripts fit the elastic constants to them, and apply the published formulas.", "caveats": ["Real VO has many of both its V and its O sites empty. This is the ideal structure, with none empty."]}, "structure": {"origin_choice": 2, "cell": {"a": 3.144, "b": 4.23, "c": 2.897}, "sites": [["V", "2a", 0.25, 0.25, 0.2038], ["O", "2b", 0.25, 0.75, 0.2915]], "relaxed_in": "r²SCAN+D4", "starting_structure": "a calculated one from the Materials Project"}, "values": {"longitudinal_sound_speed_of_a_polycrystal_in_km/s": 7.51, "shear_sound_speed_of_a_polycrystal_in_km/s": 4.18, "Debye_mean_of_the_sound_speeds_in_km/s": 4.43, "highest_sound_speed_in_any_direction_in_km/s": 9.29, "lowest_sound_speed_in_any_direction_in_km/s": 2.95, "acoustic_impedance_of_a_polycrystal_in_MRayl": 43.3, "Debye_temperature_from_the_elastic_constants_in_K": 620, "least_lattice_thermal_conductivity_at_300_K_by_Cahill's_model_in_W/(m_K)": 1.47, "lattice_thermal_conductivity_at_300_K_by_Slack's_formula_in_W/(m_K)": 26.7}, "notes_on_the_results": {"notes": ["Sound, from the elastic constants by the DFT code's r²SCAN+D4: in a polycrystal 7.51 km/s lengthwise and 4.18 in shear, from a bulk modulus of 191 GPa, a shear modulus of 101 GPa and a density of 5.77 g/cm³. Its acoustic impedance is 43.3 MRayl.", "The three waves' speeds in km/s are 8.42, 6.11 and 3.05 along a; 8.77, 3.05 and 2.95 along b; 7.16, 6.11 and 2.95 along c. Over all directions they range from 2.95 to 9.29.", "Debye temperature: 620 K, from a mean speed of 4.43 km/s, which is over the single crystal's directions and weights the slowest waves most.", "Cahill's model gives 1.47 W/(m K) at 300 K for the conductivity that its lattice would have as a glass, which is roughly the least that it could have.", "Slack's formula gives 27 W/(m K) at 300 K, for 4 atoms in the primitive cell and a Grüneisen parameter of 1.63, which is only guessed from Poisson's ratio, 0.28. No scattering of phonons was calculated.", "A scan of these strained cells with the program dftd4 found no sharp step in D4."]}, "run_times": {"this_calculation": ["r²SCAN+D4 relaxation in a fixed cell for the elastic constants, 7 runs (8 atoms, 240 k-points, spin-polarised): from 15 s (3 steps) to 60 s (4 steps) on 16 vCPUs (Intel Xeon), summing to 3.3 min.", "dftd4, D4 dispersion coefficients under strain (8 atoms): 1 s on 4 vCPUs (Intel Xeon).", "Together these used 53 vCPU-minutes."]}}